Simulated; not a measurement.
{"formula": "La2FeSbO7", "space_group": "Imma", "property": "Mössbauer parameters", "of": {"nucleus": "121Sb"}, "method": {"name": "r²SCAN", "program": "dft", "known_error": "In our tests its isomer shifts missed 16 measured ones by 0.5 mm/s on average, and its quadrupole couplings missed 83 measured ones of various elements, three of them Sb's, by 10% in the median."}, "notes": ["Those differ slightly, which adds to the error of any difference between the runs, and can by itself fail a check.", "The parameters are for atoms at rest. Velocities are for the γ ray of 37.13 keV. They are calculated without the U, on the structure and in the magnetic order that r²SCAN+U gave. The coupling is eQVzz, for the ground level's tabulated quadrupole moment Q of −543 mb (Stone, IAEA, INDC(NDS)-0833, 2021).", "The hyperfine field rests on the calculated magnetic order, leaves out its orbital and dipolar parts, and isn't given as a value. At Sb in Pd₂MnSb it was 15% too large (Phys. Rev. C 13, OSTI 7362589).", "The isomer shift is against InSb, from the density at the nucleus by a straight line that is fitted to the measured shifts of 16 sites. In our tests that line put InSb itself at +0.47 mm/s, and not at zero. How well it ranks similar crystals hasn't been tested.", "Spin–orbit coupling is left out, which can move the gradients at and beside Sb. In our tests it moved some heavy elements' by next to nothing, and Bi's in Bi₂Se₃ by over half.", "The gradients are those of the magnetic state, whose order, uneven filling of the orbitals or slight distortion can give a site a gradient or an asymmetry that the structure's symmetry forbids.", "The remaining notes are on the crystal's structure and ground state.", "In our tests on oxides, the gap in r²SCAN with a U missed measured ones by 0.5 eV on average, and was about as often too wide as too narrow.", "r²SCAN+U can choose the wrong magnetic order, or give one to a crystal that really has none."], "structure": {"cell": {"a": 7.45, "b": 7.532, "c": 10.566}, "sites": [["La", "4a", 0, 0, 0], ["La", "4c", 0.25, 0.25, 0.25], ["Fe", "4d", 0.25, 0.25, 0.75], ["Sb", "4b", 0, 0, 0.5], ["O", "4e", 0, 0.25, 0.1262], ["O", "4e", 0, 0.25, 0.4282], ["O", "4e", 0, 0.25, 0.8298], ["O", "16j", 0.1957, 0.0422, 0.6241]], "relaxed_in": "r²SCAN+U (U = 2.5 eV on Fe)", "starting_structure": "a guess, made by putting other elements into another crystal's structure, and relaxing or resizing it with learned potentials"}, "values": {"sites": {"Sb": {"isomer_shift_mm_per_s": 7.61, "quadrupole_coupling_mm_per_s": -5.47, "Vzz_1e21_V_per_m2": 12.5, "asymmetry": 0.26, "Vzz_axis": "at 86° to its shortest bond (to O)", "contact_hyperfine_field_T": null}}}, "ground_state": {"method": "r²SCAN+U", "program": "dft", "energy_above_hull_meV_per_atom": 18, "magnetic_order": "antiferromagnetic"}, "notes_on_the_results": {"notes": ["At Sb the calculation gives a contact hyperfine field of zero.", "By Löwdin's projections, Sb's valence shell holds 1.01 s and 1.77 p electrons, of which the p orbital along the axis of Vzz holds 0.58 electrons, and the two across it 0.59 each on average. These counts move charge from anions to cations, so they compare only between sites with like neighbours, and to about 0.03 electron. In our tests an imbalance of under 0.2 electron followed the gradient poorly. In a few test crystals an s electron was worth about −19 mm/s of shift, and a p electron +1."]}, "run_times": {"this_property": ["r²SCAN single point (22 atoms, 3×3×3 k-mesh, spin-polarised): 17 s on 4 vCPUs (AMD EPYC).", "r²SCAN single point (22 atoms, 5×5×5 k-mesh, spin-polarised): 14 s on 16 vCPUs (AMD EPYC).", "r²SCAN single point with electric field gradients (22 atoms, 5×5×5 k-mesh, spin-polarised): 30 s on 16 vCPUs (AMD EPYC).", "r²SCAN single point (22 atoms, 5×5×5 k-mesh, spin-polarised): 37 s on 16 vCPUs (AMD EPYC).", "Together these used 23 vCPU-minutes."]}}